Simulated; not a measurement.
{"material": "amorphous Al₀.₇Y₀.₃O₁.₅ on 4H-SiC", "family": "amorphous insulators on GaN and silicon carbide", "design": {"channel": "4H-SiC", "host": "Al", "guest": "Y", "share": 0.3, "nitrogen": 0}, "what": "one periodic stack of amorphous Al₀.₇Y₀.₃O₁.₅ and 4H-SiC(0001), with two interfaces", "formula": "Al31Y13C120H24O78Si120", "method": "Quenched from the melt with the learned potential PET-MAD, and partly relaxed in r²SCAN with the channel's inner planes held. The barriers use this stack's line-up, HSE06 edges for the channel, and dielectric-dependent PBE0 edges for the vibrating glass. The channel is two mirrored halves, whose backs are capped with hydrogen and face each other across a gap.", "check_against_measurements": {"summary": "Barriers for holes were compared with 18 photoemission values from three groups, mostly of simple oxides on GaN. A change of insulator within one group's values was 0.63 eV off, against 1.03 eV for predicting no change, but among the metal oxides alone it was hardly better than predicting no change. Barriers for electrons failed the same check (1.6 eV off, no better than no change), and oxynitrides, the interface's own dipole and the other properties are unchecked.", "properties": {"barrier for holes": {"bar": "missed, with an error in a change of 0.63 eV, where 0.5 was allowed and predicting no change gives 1.03", "least_change_taken_as_resolved": "0.65 eV"}}, "failed": {"barrier for electrons": "an error in a change of 1.63 eV, against a bar of 0.50 and 1.60 for predicting no change"}}, "known_limit": "Against 12 measured cases on GaN and SiC, ten of this method's conduction edges were within about 0.8 eV, as often high as low. MgO's was about 3 eV too low, and that of an oxide of Al and Ti 1.5 eV too high. So a change in the barrier for electrons between insulators was no better than predicting none.", "caveats": ["By our own rule, a cell is partly crystallised if its cations' strongest Bragg peak is over half a perfect crystal's. Glassy ones have 0.15 to 0.4 of it, and some lie between.", "The hybrid's gaps of these glasses can miss those of real films by about 2 eV either way. Silica's is 9.9 eV against a measured 8.9 (Afanas'ev and Stesmans, 2000), and MgO's barriers on GaN are 2.3 eV for holes and 0.1 for electrons, against a measured 1.2 and 2.8 (Supardan and colleagues, 2019)."], "against_photoemission": "This very pair wasn't compared. In the check's Al₂O₃ on 4H-SiC, the insulator's conduction edge over the channel's valence edge is 0.82 eV below one group's measured value, and the barrier for holes is 0.71 eV above one group's measured value. This design may miss by another amount.", "quench_ps": 13.8, "partly_crystallised": false, "strongest_bragg_peak_of_the_cations": 0.214, "barriers_ev": {"electrons": 1.06, "holes": 2.38}, "r2scan_gap_at_one_k_point_ev": 3.007, "largest_force_left_ev_angstrom": 0.043, "structure_from_learned_potential": {"lattice_angstrom": [[9.228, 5.328, 0.0], [-9.228, 5.328, 0.0], [0.0, 0.0, 44.408]], "sites_fractional": [["Si", 0.0018, 0.5093, 0.6176], ["Si", 0.1654, 0.8344, 0.6173], ["Si", 0.0043, 0.0013, 0.6174], ["Si", 0.1746, 0.3343, 0.6163], ["Si", 0.3313, 0.6659, 0.6183], ["Si", 0.3355, 0.1677, 0.6159], ["Si", 0.5012, 0.501, 0.6165], ["Si", 0.6674, 0.8357, 0.6173], ["Si", 0.5031, 0.0071, 0.6189], ["Si", 0.6672, 0.3346, 0.6172], ["Si", 0.8324, 0.6697, 0.6151], ["Si", 0.8388, 0.1738, 0.6186], ["C", 0.1683, 0.6703, 0.6032], ["C", 0.3333, 0.0001, 0.6034], ["C", 0.1684, 0.1665, 0.6024], ["C", 0.3365, 0.5031, 0.6027], ["C", 0.4992, 0.8357, 0.6047], ["C", 0.501, 0.3344, 0.6025], ["C", 0.666, 0.6684, 0.6025], ["C", 0.8368, 0.0042, 0.6044], ["C", 0.6711, 0.1704, 0.6035], ["C", 0.8334, 0.5018, 0.603], ["C", 0.0004, 0.8346, 0.6023], ["C", 0.0061, 0.3405, 0.6047], ["Si", 0.1671, 0.6674, 0.5605], ["Si", 0.3332, 0.9996, 0.5606], ["Si", 0.1667, 0.1663, 0.5601], ["Si", 0.334, 0.5008, 0.5603], ["Si", 0.4995, 0.8338, 0.5612], ["Si", 0.5, 0.3333, 0.5601], ["Si", 0.6662, 0.6669, 0.5601], ["Si", 0.8339, 0.0009, 0.561], ["Si", 0.6675, 0.1671, 0.5608], ["Si", 0.8333, 0.4999, 0.5603], ["Si", 0.0001, 0.8337, 0.5601], ["Si", 0.0009, 0.3348, 0.561], ["C", 0.1667, 0.5, 0.5463], ["C", 0.3333, 0.8333, 0.5463], ["C", 0.1667, 1.0, 0.5463], ["C", 0.3333, 0.3333, 0.5463], ["C", 0.5, 0.6667, 0.5463], ["C", 0.5, 0.1667, 0.5463], ["C", 0.6667, 0.5, 0.5463], ["C", 0.8333, 0.8333, 0.5463], ["C", 0.6667, 1.0, 0.5463], ["C", 0.8333, 0.3333, 0.5463], ["C", 0.0, 0.6667, 0.5463], ["C", 0.0, 0.1667, 0.5463], ["Si", 0.1667, 0.5, 0.5037], ["Si", 0.3333, 0.8333, 0.5037], ["Si", 0.1667, 1.0, 0.5037], ["Si", 0.3333, 0.3333, 0.5037], ["Si", 0.5, 0.6667, 0.5037], ["Si", 0.5, 0.1667, 0.5037], ["Si", 0.6667, 0.5, 0.5037], ["Si", 0.8333, 0.8333, 0.5037], ["Si", 0.6667, 1.0, 0.5037], ["Si", 0.8333, 0.3333, 0.5037], ["Si", 0.0, 0.6667, 0.5037], ["Si", 0.0, 0.1667, 0.5037], ["C", 0.1667, 0.6667, 0.4895], ["C", 0.3333, 0.0, 0.4895], ["C", 0.1667, 0.1667, 0.4895], ["C", 0.3333, 0.5, 0.4895], ["C", 0.5, 0.8333, 0.4895], ["C", 0.5, 0.3333, 0.4895], ["C", 0.6667, 0.6667, 0.4895], ["C", 0.8333, 0.0, 0.4895], ["C", 0.6667, 0.1667, 0.4895], ["C", 0.8333, 0.5, 0.4895], ["C", 0.0, 0.8333, 0.4895], ["C", 0.0, 0.3333, 0.4895], ["Si", 0.1667, 0.6667, 0.447], ["Si", 0.3333, 0.0, 0.447], ["Si", 0.1667, 0.1667, 0.447], ["Si", 0.3333, 0.5, 0.447], ["Si", 0.5, 0.8333, 0.447], ["Si", 0.5, 0.3333, 0.447], ["Si", 0.6667, 0.6667, 0.447], ["Si", 0.8333, 0.0, 0.447], ["Si", 0.6667, 0.1667, 0.447], ["Si", 0.8333, 0.5, 0.447], ["Si", 0.0, 0.8333, 0.447], ["Si", 0.0, 0.3333, 0.447], ["C", 1.0, 0.5, 0.433], ["C", 0.1667, 0.8333, 0.433], ["C", 0.0, 0.0, 0.433], ["C", 0.1667, 0.3333, 0.433], ["C", 0.3333, 0.6667, 0.433], ["C", 0.3333, 0.1667, 0.433], ["C", 0.5, 0.5, 0.433], ["C", 0.6667, 0.8333, 0.433], ["C", 0.5, 1.0, 0.433], ["C", 0.6667, 0.3333, 0.433], ["C", 0.8333, 0.6667, 0.433], ["C", 0.8333, 0.1667, 0.433], ["Si", 1.0, 0.5, 0.3903], ["Si", 0.1667, 0.8333, 0.3903], ["Si", 0.0, 0.0, 0.3903], ["Si", 0.1667, 0.3333, 0.3903], ["Si", 0.3333, 0.6667, 0.3903], ["Si", 0.3333, 0.1667, 0.3903], ["Si", 0.5, 0.5, 0.3903], ["Si", 0.6667, 0.8333, 0.3903], ["Si", 0.5, 1.0, 0.3903], ["Si", 0.6667, 0.3333, 0.3903], ["Si", 0.8333, 0.6667, 0.3903], ["Si", 0.8333, 0.1667, 0.3903], ["C", 0.1667, 0.6667, 0.3761], ["C", 0.3333, 0.0, 0.3761], ["C", 0.1667, 0.1667, 0.3761], ["C", 0.3333, 0.5, 0.3761], ["C", 0.5, 0.8333, 0.3761], ["C", 0.5, 0.3333, 0.3761], ["C", 0.6667, 0.6667, 0.3761], ["C", 0.8333, 0.0, 0.3761], ["C", 0.6667, 0.1667, 0.3761], ["C", 0.8333, 0.5, 0.3761], ["C", 0.0, 0.8333, 0.3761], ["C", 0.0, 0.3333, 0.3761], ["H", 0.1667, 0.6667, 0.352], ["H", 0.3333, 0.0, 0.352], ["H", 0.1667, 0.1667, 0.352], ["H", 0.3333, 0.5, 0.352], ["H", 0.5, 0.8333, 0.352], ["H", 0.5, 0.3333, 0.352], ["H", 0.6667, 0.6667, 0.352], ["H", 0.8333, 0.0, 0.352], ["H", 0.6667, 0.1667, 0.352], ["H", 0.8333, 0.5, 0.352], ["H", 0.0, 0.8333, 0.352], ["H", 0.0, 0.3333, 0.352], ["Si", 0.0023, 0.4979, 0.9998], ["Si", 0.1639, 0.8323, 0.9987], ["Si", 0.0051, 0.0058, 0.0012], ["Si", 0.1649, 0.3322, 0.001], ["Si", 0.3325, 0.6681, 1.0], ["Si", 0.3335, 0.1717, 0.0009], ["Si", 0.4993, 0.4984, 0.0001], ["Si", 0.6669, 0.836, 0.0002], ["Si", 0.4979, 0.0009, 0.001], ["Si", 0.6643, 0.3355, 0.9993], ["Si", 0.8338, 0.6721, 0.9989], ["Si", 0.8291, 0.1638, 0.9999], ["C", 0.1653, 0.6678, 0.0139], ["C", 0.33, 0.0001, 0.0132], ["C", 0.1679, 0.1697, 0.0155], ["C", 0.3329, 0.5006, 0.014], ["C", 0.4999, 0.8345, 0.0142], ["C", 0.5008, 0.3344, 0.0152], ["C", 0.6661, 0.6681, 0.0133], ["C", 0.8345, 0.0009, 0.0142], ["C", 0.6656, 0.1689, 0.014], ["C", 0.8346, 0.5029, 0.0123], ["C", 0.0006, 0.8354, 0.0138], ["C", 0.9969, 0.3302, 0.0143], ["Si", 0.1662, 0.6671, 0.0565], ["Si", 0.3324, 0.9997, 0.0565], ["Si", 0.167, 0.1674, 0.0574], ["Si", 0.3334, 0.5001, 0.0566], ["Si", 0.4999, 0.8333, 0.0568], ["Si", 0.5003, 0.3334, 0.0571], ["Si", 0.6666, 0.6669, 0.0564], ["Si", 0.8335, 0.0003, 0.0568], ["Si", 0.6666, 0.1675, 0.0567], ["Si", 0.8336, 0.5007, 0.056], ["Si", 0.0002, 0.8333, 0.0566], ["Si", 0.9992, 0.3326, 0.0568], ["C", 0.1667, 0.5, 0.0708], ["C", 0.3333, 0.8333, 0.0708], ["C", 0.1667, 1.0, 0.0708], ["C", 0.3333, 0.3333, 0.0708], ["C", 0.5, 0.6667, 0.0708], ["C", 0.5, 0.1667, 0.0708], ["C", 0.6667, 0.5, 0.0708], ["C", 0.8333, 0.8333, 0.0708], ["C", 0.6667, 1.0, 0.0708], ["C", 0.8333, 0.3333, 0.0708], ["C", 0.0, 0.6667, 0.0708], ["C", 0.0, 0.1667, 0.0708], ["Si", 0.1667, 0.5, 0.1134], ["Si", 0.3333, 0.8333, 0.1134], ["Si", 0.1667, 1.0, 0.1134], ["Si", 0.3333, 0.3333, 0.1134], ["Si", 0.5, 0.6667, 0.1134], ["Si", 0.5, 0.1667, 0.1134], ["Si", 0.6667, 0.5, 0.1134], ["Si", 0.8333, 0.8333, 0.1134], ["Si", 0.6667, 1.0, 0.1134], ["Si", 0.8333, 0.3333, 0.1134], ["Si", 0.0, 0.6667, 0.1134], ["Si", 0.0, 0.1667, 0.1134], ["C", 0.1667, 0.6667, 0.1276], ["C", 0.3333, 0.0, 0.1276], ["C", 0.1667, 0.1667, 0.1276], ["C", 0.3333, 0.5, 0.1276], ["C", 0.5, 0.8333, 0.1276], ["C", 0.5, 0.3333, 0.1276], ["C", 0.6667, 0.6667, 0.1276], ["C", 0.8333, 0.0, 0.1276], ["C", 0.6667, 0.1667, 0.1276], ["C", 0.8333, 0.5, 0.1276], ["C", 0.0, 0.8333, 0.1276], ["C", 0.0, 0.3333, 0.1276], ["Si", 0.1667, 0.6667, 0.1701], ["Si", 0.3333, 0.0, 0.1701], ["Si", 0.1667, 0.1667, 0.1701], ["Si", 0.3333, 0.5, 0.1701], ["Si", 0.5, 0.8333, 0.1701], ["Si", 0.5, 0.3333, 0.1701], ["Si", 0.6667, 0.6667, 0.1701], ["Si", 0.8333, 0.0, 0.1701], ["Si", 0.6667, 0.1667, 0.1701], ["Si", 0.8333, 0.5, 0.1701], ["Si", 0.0, 0.8333, 0.1701], ["Si", 0.0, 0.3333, 0.1701], ["C", 1.0, 0.5, 0.1841], ["C", 0.1667, 0.8333, 0.1841], ["C", 0.0, 0.0, 0.1841], ["C", 0.1667, 0.3333, 0.1841], ["C", 0.3333, 0.6667, 0.1841], ["C", 0.3333, 0.1667, 0.1841], ["C", 0.5, 0.5, 0.1841], ["C", 0.6667, 0.8333, 0.1841], ["C", 0.5, 1.0, 0.1841], ["C", 0.6667, 0.3333, 0.1841], ["C", 0.8333, 0.6667, 0.1841], ["C", 0.8333, 0.1667, 0.1841], ["Si", 1.0, 0.5, 0.2268], ["Si", 0.1667, 0.8333, 0.2268], ["Si", 0.0, 0.0, 0.2268], ["Si", 0.1667, 0.3333, 0.2268], ["Si", 0.3333, 0.6667, 0.2268], ["Si", 0.3333, 0.1667, 0.2268], ["Si", 0.5, 0.5, 0.2268], ["Si", 0.6667, 0.8333, 0.2268], ["Si", 0.5, 1.0, 0.2268], ["Si", 0.6667, 0.3333, 0.2268], ["Si", 0.8333, 0.6667, 0.2268], ["Si", 0.8333, 0.1667, 0.2268], ["C", 0.1667, 0.6667, 0.241], ["C", 0.3333, 0.0, 0.241], ["C", 0.1667, 0.1667, 0.241], ["C", 0.3333, 0.5, 0.241], ["C", 0.5, 0.8333, 0.241], ["C", 0.5, 0.3333, 0.241], ["C", 0.6667, 0.6667, 0.241], ["C", 0.8333, 0.0, 0.241], ["C", 0.6667, 0.1667, 0.241], ["C", 0.8333, 0.5, 0.241], ["C", 0.0, 0.8333, 0.241], ["C", 0.0, 0.3333, 0.241], ["H", 0.1667, 0.6667, 0.2651], ["H", 0.3333, 0.0, 0.2651], ["H", 0.1667, 0.1667, 0.2651], ["H", 0.3333, 0.5, 0.2651], ["H", 0.5, 0.8333, 0.2651], ["H", 0.5, 0.3333, 0.2651], ["H", 0.6667, 0.6667, 0.2651], ["H", 0.8333, 0.0, 0.2651], ["H", 0.6667, 0.1667, 0.2651], ["H", 0.8333, 0.5, 0.2651], ["H", 0.0, 0.8333, 0.2651], ["H", 0.0, 0.3333, 0.2651], ["O", 0.1951, 0.0208, 0.7527], ["O", 0.0065, 0.5359, 0.6552], ["Al", 0.3258, 0.9775, 0.7381], ["O", 0.8794, 0.1779, 0.7889], ["O", 0.8277, 0.6665, 0.6527], ["Y", 0.1062, 0.5793, 0.8459], ["Al", 0.0166, 0.2739, 0.8707], ["O", 0.7602, 0.4668, 0.9114], ["O", 0.5612, 0.7315, 0.8089], ["O", 0.91, 0.324, 0.8482], ["Al", 0.6321, 0.4855, 0.9348], ["O", 0.7312, 0.9877, 0.7047], ["O", 0.8922, 0.9272, 0.9197], ["O", 0.8883, 0.7153, 0.7609], ["Al", 0.8532, 0.0065, 0.774], ["Y", 0.531, 0.976, 0.8768], ["Al", 0.4713, 0.129, 0.828], ["Al", 0.7903, 0.1857, 0.823], ["O", 0.8097, 0.1465, 0.9627], ["O", 0.1967, 0.3311, 0.653], ["O", 0.3156, 0.6455, 0.6552], ["O", 0.0443, 0.7969, 0.9092], ["O", 0.1909, 0.1621, 0.6985], ["O", 0.3037, 0.4685, 0.9222], ["O", 0.0288, 0.8404, 0.7016], ["O", 0.1923, 0.4216, 0.8642], ["Al", 0.6416, 0.0016, 0.9428], ["O", 0.6473, 0.2197, 0.809], ["Y", 0.9552, 0.3677, 0.7599], ["O", 0.7439, 0.027, 0.8449], ["O", 0.7625, 0.3703, 0.7558], ["O", 0.3734, 0.7261, 0.8561], ["Y", 0.1138, 0.4363, 0.6816], ["O", 0.6711, 0.931, 0.7633], ["Al", 0.5984, 0.9876, 0.7305], ["O", 0.02, 0.9949, 0.6543], ["Y", 0.4933, 0.6976, 0.6873], ["O", 0.6609, 0.3421, 0.9621], ["O", 0.6681, 0.8278, 0.6538], ["Y", 0.6862, 0.5254, 0.742], ["O", 0.3399, 0.0254, 0.7001], ["Al", 0.6021, 0.2323, 0.7702], ["O", 0.6356, 0.1541, 0.7068], ["Y", 0.6724, 0.4429, 0.8666], ["Al", 0.3223, 0.3268, 0.9383], ["Al", 0.992, 0.7673, 0.8712], ["O", 0.6842, 0.544, 0.814], ["O", 0.8318, 0.5418, 0.7003], ["O", 0.5122, 0.1928, 0.8653], ["O", 0.0392, 0.1348, 0.8543], ["Y", 0.4443, 0.135, 0.9281], ["O", 0.1635, 0.3285, 0.9638], ["O", 0.8591, 0.196, 0.6553], ["Y", 0.9059, 0.7186, 0.8112], ["Al", 0.4452, 0.7976, 0.8209], ["O", 0.6377, 0.6338, 0.9138], ["O", 0.8988, 0.9318, 0.8038], ["O", 0.3178, 0.6638, 0.9638], ["Al", 0.1381, 0.1332, 0.7357], ["O", 0.3466, 0.9203, 0.9078], ["O", 0.1204, 0.801, 0.8426], ["O", 0.9534, 0.0093, 0.7412], ["O", 0.3553, 0.4156, 0.8098], ["Al", 0.0198, 0.1171, 0.9279], ["Y", 0.4319, 0.6137, 0.8899], ["Al", 0.9858, 0.8468, 0.9425], ["Al", 0.5176, 0.753, 0.7662], ["O", 0.2259, 0.2899, 0.7579], ["O", 0.4999, 0.0016, 0.9641], ["O", 0.5109, 0.3406, 0.6971], ["O", 0.8369, 0.6933, 0.9616], ["O", 0.3345, 0.1666, 0.6537], ["O", 0.1945, 0.1762, 0.9137], ["Y", 0.8416, 0.8792, 0.6889], ["Al", 0.3143, 0.4681, 0.742], ["O", 0.6583, 0.3404, 0.6542], ["O", 0.3627, 0.7463, 0.7854], ["O", 0.967, 0.2352, 0.9093], ["O", 0.8712, 0.819, 0.857], ["O", 0.0246, 0.0131, 0.9643], ["Y", 0.2833, 0.2734, 0.8572], ["Al", 0.794, 0.1673, 0.692], ["O", 0.1846, 0.5258, 0.7444], ["O", 0.3233, 0.4605, 0.7024], ["O", 0.4912, 0.5822, 0.7547], ["O", 0.5093, 0.0343, 0.6546], ["Al", 0.1827, 0.0023, 0.6773], ["O", 0.1455, 0.8289, 0.9607], ["Al", 0.1914, 0.776, 0.9231], ["O", 0.5029, 0.4928, 0.654], ["Al", 0.5288, 0.5571, 0.8196], ["O", 0.3356, 0.1633, 0.8161], ["O", 0.464, 0.965, 0.8284], ["O", 0.3341, 0.1881, 0.9645], ["Al", 0.3467, 0.281, 0.7866], ["O", 0.6477, 0.1317, 0.9156], ["O", 0.4985, 0.4994, 0.8587], ["Al", 0.1969, 0.6669, 0.768], ["Al", 0.3435, 0.3241, 0.6789], ["O", 0.0577, 0.5684, 0.7943], ["O", 0.9013, 0.5812, 0.858], ["O", 0.949, 0.2907, 0.7129], ["Al", 0.6675, 0.4986, 0.6768], ["O", 0.5961, 0.8657, 0.911], ["O", 0.6696, 0.8554, 0.9631], ["O", 0.1445, 0.8304, 0.6547], ["O", 0.5013, 0.4841, 0.9637], ["Al", 0.0418, 0.8404, 0.7422], ["Al", 0.9724, 0.6715, 0.6758], ["Al", 0.8823, 0.9753, 0.8418], ["O", 0.6673, 0.6531, 0.7013], ["Al", 0.5101, 0.1685, 0.6811], ["O", 0.4974, 0.3142, 0.7657], ["Al", 0.189, 0.5114, 0.9427], ["Al", 0.7099, 0.8059, 0.9266], ["O", 0.4971, 0.0513, 0.7557], ["Y", 0.8432, 0.3399, 0.9296], ["O", 0.183, 0.7919, 0.7453], ["O", 0.0169, 0.4815, 0.9631], ["O", 0.4615, 0.8001, 0.7277], ["O", 0.4744, 0.3452, 0.9151], ["O", 0.1519, 0.6022, 0.9125]]}, "structure_after_r2scan": {"lattice_angstrom": [[9.228, 5.328, 0.0], [-9.228, 5.328, 0.0], [0.0, 0.0, 44.408]], "sites_fractional": [["Si", 0.001, 0.5069, 0.6175], ["Si", 0.1646, 0.8324, 0.617], ["Si", 0.0029, 0.9988, 0.6173], ["Si", 0.1731, 0.3318, 0.6163], ["Si", 0.3301, 0.6635, 0.6182], ["Si", 0.334, 0.1653, 0.6157], ["Si", 0.4999, 0.4982, 0.6164], ["Si", 0.6658, 0.8329, 0.6173], ["Si", 0.5021, 0.0051, 0.6186], ["Si", 0.6662, 0.3325, 0.617], ["Si", 0.8316, 0.6675, 0.615], ["Si", 0.8374, 0.1714, 0.6186], ["C", 0.1675, 0.6683, 0.6031], ["C", 0.3325, 0.9985, 0.6032], ["C", 0.1671, 0.1645, 0.6023], ["C", 0.3353, 0.5007, 0.6026], ["C", 0.4984, 0.8339, 0.6046], ["C", 0.4999, 0.3321, 0.6024], ["C", 0.6651, 0.6663, 0.6025], ["C", 0.8353, 0.0019, 0.6045], ["C", 0.6703, 0.1685, 0.6033], ["C", 0.8327, 0.5, 0.6029], ["C", 0.9993, 0.8325, 0.6021], ["C", 0.0049, 0.3383, 0.6047], ["Si", 0.167, 0.6671, 0.5606], ["Si", 0.333, 0.9993, 0.5606], ["Si", 0.1665, 0.166, 0.5601], ["Si", 0.3339, 0.5004, 0.5604], ["Si", 0.4993, 0.8334, 0.5613], ["Si", 0.4998, 0.3329, 0.5602], ["Si", 0.666, 0.6664, 0.5602], ["Si", 0.8336, 0.0004, 0.5611], ["Si", 0.6674, 0.1668, 0.5608], ["Si", 0.8333, 0.4996, 0.5603], ["Si", 0.9999, 0.8333, 0.5601], ["Si", 0.0009, 0.3346, 0.5611], ["C", 0.1667, 0.5, 0.5463], ["C", 0.3333, 0.8333, 0.5463], ["C", 0.1667, 1.0, 0.5463], ["C", 0.3333, 0.3333, 0.5463], ["C", 0.5, 0.6667, 0.5463], ["C", 0.5, 0.1667, 0.5463], ["C", 0.6667, 0.5, 0.5463], ["C", 0.8333, 0.8333, 0.5463], ["C", 0.6667, 1.0, 0.5463], ["C", 0.8333, 0.3333, 0.5463], ["C", 0.0, 0.6667, 0.5463], ["C", 0.0, 0.1667, 0.5463], ["Si", 0.1667, 0.5, 0.5037], ["Si", 0.3333, 0.8333, 0.5037], ["Si", 0.1667, 1.0, 0.5037], ["Si", 0.3333, 0.3333, 0.5037], ["Si", 0.5, 0.6667, 0.5037], ["Si", 0.5, 0.1667, 0.5037], ["Si", 0.6667, 0.5, 0.5037], ["Si", 0.8333, 0.8333, 0.5037], ["Si", 0.6667, 1.0, 0.5037], ["Si", 0.8333, 0.3333, 0.5037], ["Si", 0.0, 0.6667, 0.5037], ["Si", 0.0, 0.1667, 0.5037], ["C", 0.1667, 0.6667, 0.4895], ["C", 0.3333, 0.0, 0.4895], ["C", 0.1667, 0.1667, 0.4895], ["C", 0.3333, 0.5, 0.4895], ["C", 0.5, 0.8333, 0.4895], ["C", 0.5, 0.3333, 0.4895], ["C", 0.6667, 0.6667, 0.4895], ["C", 0.8333, 0.0, 0.4895], ["C", 0.6667, 0.1667, 0.4895], ["C", 0.8333, 0.5, 0.4895], ["C", 0.0, 0.8333, 0.4895], ["C", 0.0, 0.3333, 0.4895], ["Si", 0.1667, 0.6667, 0.447], ["Si", 0.3333, 0.0, 0.447], ["Si", 0.1667, 0.1667, 0.447], ["Si", 0.3333, 0.5, 0.447], ["Si", 0.5, 0.8333, 0.447], ["Si", 0.5, 0.3333, 0.447], ["Si", 0.6667, 0.6667, 0.447], ["Si", 0.8333, 0.0, 0.447], ["Si", 0.6667, 0.1667, 0.447], ["Si", 0.8333, 0.5, 0.447], ["Si", 0.0, 0.8333, 0.447], ["Si", 0.0, 0.3333, 0.447], ["C", 1.0, 0.5, 0.433], ["C", 0.1667, 0.8333, 0.433], ["C", 0.0, 0.0, 0.433], ["C", 0.1667, 0.3333, 0.433], ["C", 0.3333, 0.6667, 0.433], ["C", 0.3333, 0.1667, 0.433], ["C", 0.5, 0.5, 0.433], ["C", 0.6667, 0.8333, 0.433], ["C", 0.5, 1.0, 0.433], ["C", 0.6667, 0.3333, 0.433], ["C", 0.8333, 0.6667, 0.433], ["C", 0.8333, 0.1667, 0.433], ["Si", 1.0, 0.5, 0.3903], ["Si", 0.1667, 0.8333, 0.3903], ["Si", 0.0, 0.0, 0.3903], ["Si", 0.1667, 0.3333, 0.3903], ["Si", 0.3333, 0.6667, 0.3903], ["Si", 0.3333, 0.1667, 0.3903], ["Si", 0.5, 0.5, 0.3903], ["Si", 0.6667, 0.8333, 0.3903], ["Si", 0.5, 1.0, 0.3903], ["Si", 0.6667, 0.3333, 0.3903], ["Si", 0.8333, 0.6667, 0.3903], ["Si", 0.8333, 0.1667, 0.3903], ["C", 0.1667, 0.6667, 0.3761], ["C", 0.3333, 0.0, 0.3761], ["C", 0.1667, 0.1667, 0.3761], ["C", 0.3333, 0.5, 0.3761], ["C", 0.5, 0.8333, 0.3761], ["C", 0.5, 0.3333, 0.3761], ["C", 0.6667, 0.6667, 0.3761], ["C", 0.8333, 0.0, 0.3761], ["C", 0.6667, 0.1667, 0.3761], ["C", 0.8333, 0.5, 0.3761], ["C", 0.0, 0.8333, 0.3761], ["C", 0.0, 0.3333, 0.3761], ["H", 0.1667, 0.6667, 0.352], ["H", 0.3333, 0.0, 0.352], ["H", 0.1667, 0.1667, 0.352], ["H", 0.3333, 0.5, 0.352], ["H", 0.5, 0.8333, 0.352], ["H", 0.5, 0.3333, 0.352], ["H", 0.6667, 0.6667, 0.352], ["H", 0.8333, 0.0, 0.352], ["H", 0.6667, 0.1667, 0.352], ["H", 0.8333, 0.5, 0.352], ["H", 0.0, 0.8333, 0.352], ["H", 0.0, 0.3333, 0.352], ["Si", 0.0017, 0.4959, 0.9995], ["Si", 0.1633, 0.8302, 0.9987], ["Si", 0.0041, 0.0033, 0.0008], ["Si", 0.1645, 0.3304, 0.001], ["Si", 0.3321, 0.6659, 0.9999], ["Si", 0.3327, 0.1697, 0.0009], ["Si", 0.4982, 0.4963, 0.0002], ["Si", 0.6662, 0.8338, 0.0001], ["Si", 0.4972, 0.9987, 0.0009], ["Si", 0.6634, 0.3331, 0.9995], ["Si", 0.8325, 0.6691, 0.9991], ["Si", 0.8279, 0.1616, 0.9999], ["C", 0.1649, 0.666, 0.0137], ["C", 0.3296, 0.9983, 0.0131], ["C", 0.1667, 0.1672, 0.0153], ["C", 0.3324, 0.499, 0.0141], ["C", 0.4994, 0.8326, 0.0141], ["C", 0.5, 0.3327, 0.0152], ["C", 0.6652, 0.6661, 0.0133], ["C", 0.834, 0.9989, 0.014], ["C", 0.6645, 0.1667, 0.0141], ["C", 0.8343, 0.5009, 0.0123], ["C", 0.9997, 0.8334, 0.0136], ["C", 0.9962, 0.3285, 0.0142], ["Si", 0.1661, 0.6667, 0.0564], ["Si", 0.3323, 0.9994, 0.0563], ["Si", 0.1667, 0.1669, 0.0572], ["Si", 0.3333, 0.4997, 0.0565], ["Si", 0.4998, 0.8328, 0.0566], ["Si", 0.5001, 0.3331, 0.057], ["Si", 0.6663, 0.6665, 0.0563], ["Si", 0.8336, 0.9999, 0.0566], ["Si", 0.6664, 0.1671, 0.0566], ["Si", 0.8337, 0.5003, 0.0559], ["Si", 1.0, 0.833, 0.0564], ["Si", 0.999, 0.3321, 0.0566], ["C", 0.1667, 0.5, 0.0708], ["C", 0.3333, 0.8333, 0.0708], ["C", 0.1667, 1.0, 0.0708], ["C", 0.3333, 0.3333, 0.0708], ["C", 0.5, 0.6667, 0.0708], ["C", 0.5, 0.1667, 0.0708], ["C", 0.6667, 0.5, 0.0708], ["C", 0.8333, 0.8333, 0.0708], ["C", 0.6667, 1.0, 0.0708], ["C", 0.8333, 0.3333, 0.0708], ["C", 0.0, 0.6667, 0.0708], ["C", 0.0, 0.1667, 0.0708], ["Si", 0.1667, 0.5, 0.1134], ["Si", 0.3333, 0.8333, 0.1134], ["Si", 0.1667, 1.0, 0.1134], ["Si", 0.3333, 0.3333, 0.1134], ["Si", 0.5, 0.6667, 0.1134], ["Si", 0.5, 0.1667, 0.1134], ["Si", 0.6667, 0.5, 0.1134], ["Si", 0.8333, 0.8333, 0.1134], ["Si", 0.6667, 1.0, 0.1134], ["Si", 0.8333, 0.3333, 0.1134], ["Si", 0.0, 0.6667, 0.1134], ["Si", 0.0, 0.1667, 0.1134], ["C", 0.1667, 0.6667, 0.1276], ["C", 0.3333, 0.0, 0.1276], ["C", 0.1667, 0.1667, 0.1276], ["C", 0.3333, 0.5, 0.1276], ["C", 0.5, 0.8333, 0.1276], ["C", 0.5, 0.3333, 0.1276], ["C", 0.6667, 0.6667, 0.1276], ["C", 0.8333, 0.0, 0.1276], ["C", 0.6667, 0.1667, 0.1276], ["C", 0.8333, 0.5, 0.1276], ["C", 0.0, 0.8333, 0.1276], ["C", 0.0, 0.3333, 0.1276], ["Si", 0.1667, 0.6667, 0.1701], ["Si", 0.3333, 0.0, 0.1701], ["Si", 0.1667, 0.1667, 0.1701], ["Si", 0.3333, 0.5, 0.1701], ["Si", 0.5, 0.8333, 0.1701], ["Si", 0.5, 0.3333, 0.1701], ["Si", 0.6667, 0.6667, 0.1701], ["Si", 0.8333, 0.0, 0.1701], ["Si", 0.6667, 0.1667, 0.1701], ["Si", 0.8333, 0.5, 0.1701], ["Si", 0.0, 0.8333, 0.1701], ["Si", 0.0, 0.3333, 0.1701], ["C", 1.0, 0.5, 0.1841], ["C", 0.1667, 0.8333, 0.1841], ["C", 0.0, 0.0, 0.1841], ["C", 0.1667, 0.3333, 0.1841], ["C", 0.3333, 0.6667, 0.1841], ["C", 0.3333, 0.1667, 0.1841], ["C", 0.5, 0.5, 0.1841], ["C", 0.6667, 0.8333, 0.1841], ["C", 0.5, 1.0, 0.1841], ["C", 0.6667, 0.3333, 0.1841], ["C", 0.8333, 0.6667, 0.1841], ["C", 0.8333, 0.1667, 0.1841], ["Si", 1.0, 0.5, 0.2268], ["Si", 0.1667, 0.8333, 0.2268], ["Si", 0.0, 0.0, 0.2268], ["Si", 0.1667, 0.3333, 0.2268], ["Si", 0.3333, 0.6667, 0.2268], ["Si", 0.3333, 0.1667, 0.2268], ["Si", 0.5, 0.5, 0.2268], ["Si", 0.6667, 0.8333, 0.2268], ["Si", 0.5, 1.0, 0.2268], ["Si", 0.6667, 0.3333, 0.2268], ["Si", 0.8333, 0.6667, 0.2268], ["Si", 0.8333, 0.1667, 0.2268], ["C", 0.1667, 0.6667, 0.241], ["C", 0.3333, 0.0, 0.241], ["C", 0.1667, 0.1667, 0.241], ["C", 0.3333, 0.5, 0.241], ["C", 0.5, 0.8333, 0.241], ["C", 0.5, 0.3333, 0.241], ["C", 0.6667, 0.6667, 0.241], ["C", 0.8333, 0.0, 0.241], ["C", 0.6667, 0.1667, 0.241], ["C", 0.8333, 0.5, 0.241], ["C", 0.0, 0.8333, 0.241], ["C", 0.0, 0.3333, 0.241], ["H", 0.1667, 0.6667, 0.2651], ["H", 0.3333, 0.0, 0.2651], ["H", 0.1667, 0.1667, 0.2651], ["H", 0.3333, 0.5, 0.2651], ["H", 0.5, 0.8333, 0.2651], ["H", 0.5, 0.3333, 0.2651], ["H", 0.6667, 0.6667, 0.2651], ["H", 0.8333, 0.0, 0.2651], ["H", 0.6667, 0.1667, 0.2651], ["H", 0.8333, 0.5, 0.2651], ["H", 0.0, 0.8333, 0.2651], ["H", 0.0, 0.3333, 0.2651], ["O", 0.1958, 0.0133, 0.7524], ["O", 0.0057, 0.5321, 0.6551], ["Al", 0.3214, 0.9647, 0.7373], ["O", 0.8762, 0.1639, 0.7881], ["O", 0.8265, 0.6627, 0.6526], ["Y", 0.0995, 0.5647, 0.8456], ["Al", 0.0078, 0.2585, 0.8698], ["O", 0.7609, 0.4634, 0.9123], ["O", 0.5524, 0.7211, 0.8087], ["O", 0.9038, 0.3084, 0.8468], ["Al", 0.6318, 0.4806, 0.9358], ["O", 0.7335, 0.9823, 0.7049], ["O", 0.8893, 0.9168, 0.919], ["O", 0.8837, 0.7034, 0.7608], ["Al", 0.8499, 0.9917, 0.7738], ["Y", 0.5284, 0.9715, 0.8766], ["Al", 0.47, 0.1233, 0.8277], ["Al", 0.784, 0.17, 0.8219], ["O", 0.8059, 0.1428, 0.9628], ["O", 0.1941, 0.3271, 0.653], ["O", 0.3134, 0.6407, 0.6549], ["O", 0.0412, 0.7874, 0.9091], ["O", 0.188, 0.1546, 0.6985], ["O", 0.2998, 0.4601, 0.9216], ["O", 0.0265, 0.8332, 0.7013], ["O", 0.1827, 0.4082, 0.8637], ["Al", 0.6398, 0.9966, 0.9428], ["O", 0.6429, 0.2054, 0.8078], ["Y", 0.9529, 0.358, 0.7601], ["O", 0.7382, 0.0123, 0.8442], ["O", 0.7593, 0.3585, 0.755], ["O", 0.3649, 0.7147, 0.8554], ["Y", 0.1116, 0.4313, 0.682], ["O", 0.6687, 0.9186, 0.7627], ["Al", 0.5972, 0.9783, 0.7301], ["O", 0.0175, 0.9907, 0.6541], ["Y", 0.4895, 0.6885, 0.6869], ["O", 0.6595, 0.3385, 0.9623], ["O", 0.6648, 0.8226, 0.6538], ["Y", 0.6836, 0.5157, 0.7416], ["O", 0.3372, 0.0173, 0.6996], ["Al", 0.5979, 0.2212, 0.7693], ["O", 0.6336, 0.1451, 0.7063], ["Y", 0.6641, 0.4397, 0.8684], ["Al", 0.3205, 0.3214, 0.9383], ["Al", 0.9851, 0.7512, 0.8713], ["O", 0.6765, 0.5331, 0.8149], ["O", 0.8298, 0.535, 0.6998], ["O", 0.5131, 0.1901, 0.8648], ["O", 0.033, 0.12, 0.8541], ["Y", 0.4417, 0.1292, 0.9284], ["O", 0.1651, 0.3278, 0.9639], ["O", 0.8574, 0.1926, 0.6552], ["Y", 0.9004, 0.7017, 0.8112], ["Al", 0.4383, 0.7898, 0.8206], ["O", 0.6339, 0.6258, 0.9134], ["O", 0.8926, 0.9154, 0.8038], ["O", 0.3188, 0.6597, 0.9636], ["Al", 0.1369, 0.1244, 0.7356], ["O", 0.3442, 0.9156, 0.9075], ["O", 0.1115, 0.7836, 0.8425], ["O", 0.9534, 0.9914, 0.7416], ["O", 0.3497, 0.405, 0.8097], ["Al", 0.0176, 0.106, 0.9265], ["Y", 0.4249, 0.6084, 0.8898], ["Al", 0.9829, 0.8383, 0.9424], ["Al", 0.5124, 0.7435, 0.7662], ["O", 0.2224, 0.2811, 0.7578], ["O", 0.4983, 0.9971, 0.964], ["O", 0.5081, 0.3326, 0.6968], ["O", 0.8333, 0.6866, 0.9616], ["O", 0.3316, 0.162, 0.6535], ["O", 0.1942, 0.1697, 0.9132], ["Y", 0.8385, 0.8697, 0.6882], ["Al", 0.3101, 0.4589, 0.7418], ["O", 0.6575, 0.3371, 0.6539], ["O", 0.3578, 0.7412, 0.7848], ["O", 0.96, 0.2213, 0.9087], ["O", 0.8642, 0.8029, 0.8572], ["O", 0.0218, 0.0071, 0.9636], ["Y", 0.2785, 0.2657, 0.8569], ["Al", 0.7935, 0.1605, 0.6919], ["O", 0.1811, 0.5177, 0.7439], ["O", 0.3203, 0.452, 0.7023], ["O", 0.4863, 0.5731, 0.7546], ["O", 0.5076, 0.0311, 0.6542], ["Al", 0.1802, 0.9961, 0.677], ["O", 0.1438, 0.8245, 0.9606], ["Al", 0.1903, 0.7706, 0.923], ["O", 0.5007, 0.4878, 0.6539], ["Al", 0.5218, 0.5481, 0.8197], ["O", 0.3317, 0.1543, 0.816], ["O", 0.4578, 0.9568, 0.8289], ["O", 0.3325, 0.1843, 0.9644], ["Al", 0.344, 0.2719, 0.7865], ["O", 0.6444, 0.1264, 0.9155], ["O", 0.4888, 0.4924, 0.8589], ["Al", 0.1914, 0.6585, 0.7674], ["Al", 0.3399, 0.3169, 0.6788], ["O", 0.0527, 0.5586, 0.7939], ["O", 0.8941, 0.5646, 0.8585], ["O", 0.9482, 0.2819, 0.7131], ["Al", 0.6647, 0.4916, 0.6766], ["O", 0.5956, 0.8615, 0.9107], ["O", 0.6684, 0.8511, 0.9628], ["O", 0.1437, 0.8276, 0.6543], ["O", 0.4993, 0.4809, 0.9637], ["Al", 0.035, 0.8352, 0.7422], ["Al", 0.9706, 0.6664, 0.6756], ["Al", 0.8762, 0.9594, 0.8417], ["O", 0.6638, 0.6439, 0.7011], ["Al", 0.5082, 0.1618, 0.6811], ["O", 0.4945, 0.3049, 0.7656], ["Al", 0.1895, 0.507, 0.9429], ["Al", 0.7065, 0.798, 0.9264], ["O", 0.4936, 0.0405, 0.7548], ["Y", 0.8407, 0.3331, 0.9298], ["O", 0.1752, 0.7811, 0.7444], ["O", 0.0162, 0.4786, 0.9628], ["O", 0.4588, 0.7924, 0.7271], ["O", 0.475, 0.3402, 0.9153], ["O", 0.1564, 0.5991, 0.9122]]}, "definitions": "The barrier for holes is the channel's valence edge less the insulator's, and that for electrons is the insulator's conduction edge less the channel's. By our own rule, the glass's valence edge passes over one filled level for every 20 anions, which in oxides usually puts it 0.2 to 0.7 eV under the highest, and with nitrogen can put it further. Its conduction edge passes over up to as many empty levels that are spread over fewer than ten atoms.", "run_times": ["r²SCAN and HSE06 on the channel's crystal (8 atoms): 8 s on 16 vCPUs (Intel Xeon).", "melt, quench and vibrations of the glass with PET-MAD, 6 runs (115 atoms): 1,015 to 2,264 s each on 4 vCPUs (AMD EPYC, Intel Xeon).", "r²SCAN relaxation of the glass in the DFT code, 6 runs (115 atoms): 102 to 998 s each on 16 vCPUs (AMD EPYC, Intel Xeon).", "levels of the glass in the DFT code, once with HSE06 and twice with dielectric-dependent PBE0, 6 runs (115 atoms): 194 to 282 s each on 16 vCPUs (AMD EPYC, Intel Xeon).", "melt and quench of the insulator on the channel with PET-MAD, 10 runs (290 atoms): 808 to 1,648 s each on 16 vCPUs (AMD EPYC, Intel Xeon).", "r²SCAN relaxation of the stack in the DFT code, 10 runs (386 atoms): 159 to 420 s each on 16 vCPUs (AMD EPYC, Intel Xeon)."]}